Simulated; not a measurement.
{"formula": "Sr4NiSb3O12", "space_group": "Im-3m", "property": "electric field gradients and quadrupole couplings", "method": {"name": "r²SCAN+U (U = 2.4 eV on Ni)", "program": "dft", "known_error": "In our tests on 74 crystals, none a known magnet or with a U, 83 quadrupole couplings lay typically 10% from the measured ones, but small ones can be far off, and in four salts with nearly degenerate d orbitals Fe's Mössbauer splittings were mostly 1.6 to 3 times too large."}, "notes": ["The gradients are for atoms at rest. Vzz is the tensor's principal value of largest size. A coupling is the size of eQVzz/h, for the isotope's tabulated quadrupole moment Q (Stone, IAEA, INDC(NDS)-0833, 2021). A site's number counts its element's sites in the structure's order.", "Spin–orbit coupling is left out, which can move the gradients at and beside Sb. In our tests it moved some heavy elements' by next to nothing, and Bi's in Bi₂Se₃ by over half.", "The gradients are those of the magnetic state, whose order, uneven filling of the orbitals or slight distortion can give a site a gradient or an asymmetry that the structure's symmetry forbids. Where it makes a site's atoms differ, the largest is given. An NQR line leaves out the hyperfine field of that order, which would split it.", "The remaining notes are on the crystal's structure and ground state.", "r²SCAN+U can choose the wrong magnetic order, or give one to a crystal that really has none."], "caution": "Some of these results are doubtful; see the notes after them.", "values": {"sites": {"Sr": {"Vzz_1e21_V_per_m2": -2.73, "asymmetry": 0.0, "isotope": "87Sr", "quadrupole_coupling_size_MHz": 20.1, "highest_NQR_line_MHz": 3.35}, "Ni": {"Vzz_1e21_V_per_m2": 0.0}, "Sb": {"Vzz_1e21_V_per_m2": -17.7, "asymmetry": 0.0, "Vzz_axis": "along ⟨100⟩ (towards a neighbouring O)", "isotope": "121Sb", "quadrupole_coupling_size_MHz": 232, "highest_NQR_line_MHz": 69.7}, "O1": {"Vzz_1e21_V_per_m2": 11.1, "asymmetry": 0.0, "isotope": "17O", "quadrupole_coupling_size_MHz": 6.89, "highest_NQR_line_MHz": 2.07}, "O2": {"Vzz_1e21_V_per_m2": 10.2, "asymmetry": 0.0, "isotope": "17O", "quadrupole_coupling_size_MHz": 6.34, "highest_NQR_line_MHz": 1.9}}}, "structure": {"cell": {"a": 8.088}, "sites": [["Sr", "8c", 0.25, 0.25, 0.25], ["Ni", "2a", 0, 0, 0], ["Sb", "6b", 0, 0.5, 0.5], ["O", "12d", 0.25, 0, 0.5], ["O", "12e", 0.2577, 0, 0]], "relaxed_in": "r²SCAN+U (U = 2.4 eV on Ni)", "starting_structure": "a calculated one from the Alexandria database"}, "ground_state": {"method": "r²SCAN+U", "program": "dft", "energy_above_hull_meV_per_atom": 82, "magnetic_order": "ferromagnetic"}, "notes_on_the_results": {"notes": ["Among the atoms of Sb, Vzz lies along 3 different directions.", "By Löwdin's projections, Sb's p orbital along the axis of Vzz holds 0.60 electrons, and the two across it 0.58 each on average. These counts move charge from anions to cations, so they compare only between sites with like neighbours, and to about 0.03 electron. In our tests an imbalance of under 0.2 electron followed the gradient poorly.", "At Sr, O1 and O2, a coarser mesh of k-points may change the gradient by up to a quarter, or by 0.04 × 10²¹ V/m² where it is small.", "The remaining notes are on the crystal's structure and ground state.", "The lowest calculated mixture of competing phases rests on the fitted energy of Ni, with which that metal's compounds are usually off by 0.1 eV for each of its atoms, and seldom by over 0.3. Alloys and other metal-rich compounds of Ni are left out in r²SCAN+U, and one of them might lower the mixture.", "The electrons with a U may settle in several states, and this is the lowest that a search found in this cell.", "The ground state's Fermi level lies about 1.8 eV above a gap of about 1.4 eV, with 1 electron between them for every 20 atoms.", "The crystal comes out as a metal with its U, which suits insulators: a U favours moments, and an order of charges or orbitals that would open a gap can be missed."]}, "run_times": {"this_property": ["r²SCAN+U single point with electric field gradients, 2 runs (20 atoms, spin-polarised): 28 s (7×7×7 k-mesh) and 47 s (9×9×9 k-mesh) on 16 vCPUs (AMD EPYC).", "r²SCAN+U single point (20 atoms, 7×7×7 k-mesh, spin-polarised): 45 s on 16 vCPUs (AMD EPYC).", "Together these used 32 vCPU-minutes."]}}